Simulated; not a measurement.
{"formula": "CaBi2IrO8", "space_group": "Cmmm", "property": "orbital make-up of the electronic states", "method": {"name": "r²SCAN, with Löwdin's projections of the states", "program": "our DFT code", "known_error": "In our tests on 61 crystals, our DFT code and VASP agreed within 0.05 eV on a centre and 1 point on a share nine times in ten, but another choice of orbitals often changes a share by 10 to 60% of itself, and typically moves a centre by 0.1 eV, or by 0.3 for an early metal's d and 0.7 for a metal's p."}, "notes": ["Our DFT code projects the states on free atoms' orbitals, made orthogonal by Löwdin's method, and our own script averages over energy, so counts and shares are approximate.", "A shell's centre is the mean energy of the middle 80% of its filled states, over all its element's atoms, and its marks are the means around their 10% and 90% points. Its count includes its share of the bonds, so a formally empty shell has one too.", "What a shell has below the lowest energy that is counted, as in the 2s bands of N, O and F, is left out, so its count can be short.", "Energies are from the Fermi level, and states are counted down to −12 eV, or −17 for Bi 6s. A shell may have gaps between its marks, so its centre is a mean and needn't be a level. Weight in a distant band can pull a mark far out, and the centre too.", "Densities of states are of both spins, and are converged to about 5%, except beside narrow peaks and in dips. Those at the Fermi level are averaged over about 0.1 eV, so beside a steep edge they take in its tail.", "The rest of the states lies in shells that aren't named, such as most elements' outer s, or in no orbital, as between the atoms. Most metals' empty p shells aren't projected on, so their neighbours' counts and shares take in part of that weight.", "The empty d shell of Ca is projected on for the shares, and not for the counts.", "The d shell of Ca is wide enough to take in part of the neighbours' states, so its weight at the Fermi level can be too high.", "These states are calculated without spin–orbit coupling, which would split Bi 6p and Ir 5d.", "The remaining notes are on the crystal's structure and ground state.", "Without a U, r²SCAN can turn an insulating oxide or halide with moments into a metal.", "The magnetic orders were compared without spin–orbit coupling, which is strong on Ir, and can change which is lowest.", "r²SCAN can give a metal moments that are too large, or that the real one lacks, and can choose the wrong order."], "structure": {"cell": {"a": 6.872, "b": 7.02, "c": 6.799}, "sites": [["Ca", "2a", 0, 0, 0], ["Bi", "4l", 0, 0.5, 0.2518], ["Ir", "2d", 0, 0, 0.5], ["O", "4i", 0, 0.3179, 0], ["O", "4j", 0, 0.2759, 0.5], ["O", "8o", 0.1878, 0, 0.2841]], "relaxed_in": "r²SCAN", "starting_structure": "a calculated one from the Alexandria database"}, "values": {"filled_shells": {"Bi 6s": {"electrons_per_atom": 1.3, "centre_eV": -9.4, "lower_mark_eV": -10.9, "upper_mark_eV": -2.0}, "Bi 6p": {"electrons_per_atom": 1.1, "centre_eV": -5.01, "lower_mark_eV": -7.0, "upper_mark_eV": -2.6}, "Ir 5d": {"electrons_per_atom": 6.2, "centre_eV": -4.65, "lower_mark_eV": -7.1, "upper_mark_eV": -0.6}, "O 2p": {"electrons_per_atom": 4.9, "centre_eV": -3.44, "lower_mark_eV": -6.7, "upper_mark_eV": -1.5}}, "states_at_the_fermi_level_per_eV_per_atom": 0.11, "mean_states_per_eV_per_atom_in_ranges_from_the_fermi_level": {"−1.5 to 0 eV": 0.3, "−0.3 to 0 eV": 0.24, "0 to 0.3 eV": 0.19, "0 to 1.5 eV": 0.28}, "shares_at_the_fermi_level_percent": {"O 2p": 55, "Ir 5d": 26, "Bi 6s": 12, "Ca 3d": 2, "Bi 6p": 1, "the rest": 5}, "states_at_the_fermi_level_per_eV_per_atom_of_its_element": {"Ca 3d": 0.02, "Bi 6s": 0.078, "Bi 6p": 0.007, "Ir 5d": 0.35, "O 2p": 0.093}}, "ground_state": {"method": "r²SCAN", "program": "our DFT code", "energy_above_hull_meV_per_atom": 82, "magnetic_order": "antiferromagnetic"}, "notes_on_the_results": {"notes": ["Within 1.5 eV of the Fermi level the density of states, per eV and atom and averaged over about 0.1 eV, is highest (0.66) at +0.60 eV. It stays above half of that from +0.38 to +0.78 eV. Within 1.5 eV of the Fermi level it is lowest (0.001) at the upper end of that range.", "The remaining notes are on the crystal's structure and ground state.", "The crystal's relaxation began in space group P2/m with 12 atoms in the primitive cell, and ended within 0.03 Å of the higher symmetry of space group Cmmm."]}, "run_times": {"this_property": ["Our DFT code, r²SCAN single point with density of states, 2 runs (24 atoms, 150 k-points, 10×10×10 k-mesh for the density of states, spin-polarised): 3.0 to 3.4 min each on 16 vCPUs (AMD EPYC).", "Of these, the runs added for the analysis of the shells (methods run: r²SCAN) used 48 vCPU-minutes.", "Of these, the runs added for the analysis of the Fermi level (methods run: r²SCAN) used 54 vCPU-minutes.", "A calculation may also rest on runs that weren't added for it."]}}